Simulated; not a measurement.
{"formula": "V6MnGe", "space_group": "Pm-3", "property": "magnetic moments under pressure", "method": {"name": "r²SCAN, from cells of slightly less and more volume with the shape and atoms relaxed, at 0 K", "program": "dft", "known_error": "In our tests of r²SCAN on three strongly magnetic metals, the net moment's fall with pressure was within 12% of the measured one in two of them, but three times too small in YFe₂, and in 29 crystals whose d ln m/d ln V was 1 or more, another meta-GGA found no magnetic order in half, and typically differed by a factor of two in the rest."}, "notes": ["The remaining notes are on the crystal's structure and ground state.", "r²SCAN can give a metal moments that are too large, or that the real one lacks, and can choose the wrong order."], "structure": {"cell": {"a": 4.713}, "sites": [["V", "6f", 0.2435, 0, 0.5], ["Mn", "1a", 0, 0, 0], ["Ge", "1b", 0.5, 0.5, 0.5]], "relaxed_in": "r²SCAN", "starting_structure": "a calculated one from the Alexandria database"}, "values": {"log_moment_slope_with_log_volume": 4.13, "hydrostatic_bulk_modulus_GPa": 166}, "ground_state": {"method": "r²SCAN", "program": "dft", "energy_above_hull_meV_per_atom": 28, "magnetic_order": "ferrimagnetic"}, "notes_on_the_results": {"notes": ["With 2% less and more volume (steps of 0.02 in ln V), and the shape and atoms relaxed, in the same magnetic order, the pressure changes by +3.42 and −3.21 GPa, which is a bulk modulus of 166 GPa.", "The integral of the spin density's size, which is 0.61 μB per atom, changes by −9.01% when squeezed and by +7.50% when stretched, so d ln m/d ln V is 4.13. The net moment changes by +0.079 and −0.071 μB per formula unit."]}, "run_times": {"this_property": ["r²SCAN relaxation in a fixed cell, 3 runs (8 atoms, 864 k-points, spin-polarised): from 13 s (3 steps) to 15 s (4 steps) on 16 vCPUs (AMD EPYC), summing to 42 s."]}}